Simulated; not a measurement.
{"formula": "Bi2Se3", "space_group": "R-3m", "property": "a dopant's or impurity's charge states, levels and formation energy", "of": {"defect": "F on Se's site", "site": ["Se", "6c", 0, 0, 0.2143]}, "series": ["Guests on Se's site in Bi2Se3 (R-3m)", "F on Se's site in different crystals"], "results": {"r²SCAN+rVV10": {"method": {"name": "r²SCAN+rVV10 supercell at one k-point, searched from several starting structures in PBEsol, corrected for its size, and set against HSE06's band edges, with the energies of the states that are stable or nearly so from a larger supercell of 95 atoms at four k-points", "program": "VASP 6.6.1 for the supercells and the alignment of the band edges, and our DFT code for the host's permittivities, gap in HSE06 and competing phases, with our own scripts for the search, the relaxations and the size correction", "known_error": "As it's run here, 16 levels of single donors were 0.12 eV from measured ones on average, or 39% of their mean depth. It gave no value for 4 more, which may be the harder ones. For impurities of all sorts it missed our pass mark in Ge, since it lacked over a fifth of the levels and it often mistook the change from one guest to another: 29 levels were 24% of the gap off on average, and mostly too high. The tests of the method as it's run here weren't blind: the calculation, and our rules for which values count, were refined after results on those cases had been seen, though nothing was fitted to them. With earlier builds and no larger supercell, a blind test missed our pass mark on 20 donors, whose depths were 0.15 eV from measured ones on average (75% of the mean depth). Formation energies were checked only for 8 interstitial 3d metals in Si, and were 0.43 eV (16%) from measured ones on average, and mostly too low.", "formation_energies": "They are VASP's, all raised by 0.05 eV, which is our DFT code's difference from it on single points at a charge of +1, each with its own elements. That is because VASP's PAW files here are lighter."}, "values": {"host_band_gap_in_HSE06_eV": 0.81, "stable_charges": [1, 0], "further_charges_may_be_stable": true, "transition_levels": [{"charges": "+1/0", "rests_on": "a hydrogen-like model with r²SCAN's band mass", "above_valence_band_eV": 0.81, "below_conduction_band_eV": 0.0, "kind": "shallow donor"}], "formation_energy_with_fermi_level_at_valence_band_top_eV": {"+1": 0.21, "0": 1.01}, "formation_energy_with_fermi_level_in_mid_gap_eV": 0.61, "growth_for_these_energies": {"favours_the_defect": "most", "chemical_potentials_from_elements_at_0_K_eV": {"F": -3.57, "Se": -0.73}, "in_equilibrium_with": ["elemental Bi", "solid BiF₃ from the Materials Project"]}}, "bader_charges": {"method": "Bader's partition of r²SCAN+rVV10's density in our DFT code, on VASP's structures and spins, in units of e. They are usually much smaller than formal charges.", "by_the_cell's_charge": {"+1": {"guest": -0.79, "atom_that_it_replaces": -0.66, "nearest_neighbours": [{"element": "Bi", "count": 3, "mean_charge": 1.27, "in_the_perfect_crystal": 1.11}]}}}, "second_code": {"method": "Our DFT code repeated the stable states in r²SCAN+rVV10 as single points on VASP's structures and spins, with its own PAW files and its own energies of the elements. It then searched each for a lower electronic state, with the spin free and the atoms held. The structures, the band edges, any change in a larger supercell and any hydrogen-like estimate are taken from the first calculation, so those aren't checked.", "formation_energy_from_the_elements_in_mid_gap": {"VASP_eV": -2.28, "dft_eV": -2.23, "difference_as_percent": 2.3}, "search_by_charge": {"+1": "It found no state more than 0.05 eV lower."}}}, "HSE06": {"method": {"name": "HSE06 supercell at one k-point, with the atoms relaxed from where r²SCAN+rVV10 left them after a search in PBEsol, and corrected for its size, with r²SCAN+rVV10's changes of energy in a larger supercell of 95 atoms at four k-points", "program": "Our DFT code, after the semilocal runs in VASP 6.6.1, with our own scripts for the search, the relaxations and the size correction", "known_error": "As it's run here, 19 levels of single donors were 0.10 eV from measured ones on average, or 32% of their mean depth. It gave no value for 1 more, which may be the harder ones. For impurities of all sorts it missed our pass mark in Ge, since it lacked over a fifth of the levels and it often mistook the change from one guest to another: 30 levels were 24% of the gap off on average, and mostly too high. The tests of the method as it's run here weren't blind: the calculation, and our rules for which values count, were refined after results on those cases had been seen, though nothing was fitted to them. With an earlier build of VASP, no larger supercell and the atoms held, a blind test missed our pass mark on 20 donors, whose depths were 0.13 eV from measured ones on average (59% of the mean depth)."}, "values": {"host_band_gap_eV": 0.84, "stable_charges": [1, 0], "further_charges_may_be_stable": true, "transition_levels": [{"charges": "+1/0", "rests_on": "a hydrogen-like model with r²SCAN's band mass", "above_valence_band_eV": 0.84, "below_conduction_band_eV": 0.0, "kind": "shallow donor"}]}}, "DD-RSH-CAM": {"method": {"name": "DD-RSH-CAM supercell at one k-point, with the atoms relaxed from where r²SCAN+rVV10 left them after a search in PBEsol, and corrected for its size, with r²SCAN+rVV10's changes of energy in a larger supercell of 95 atoms at four k-points", "program": "Our DFT code, after the semilocal runs in VASP 6.6.1, with our own scripts for the search, the relaxations and the size correction", "known_error": "As it's run here, 20 levels of single donors were 0.15 eV from measured ones on average, or 50% of their mean depth, and mostly too deep. For impurities of all sorts it missed our pass mark in Ge, since it lacked over a fifth of the levels and it often mistook the change from one guest to another: 30 levels were 23% of the gap off on average, and mostly too high. The tests of the method as it's run here weren't blind: the calculation, and our rules for which values count, were refined after results on those cases had been seen, though nothing was fitted to them. With an earlier build of VASP, no larger supercell and the atoms held, a blind test missed our pass mark on 17 donors, whose depths were 0.19 eV from measured ones on average (79% of the mean depth)."}, "values": {"host_band_gap_eV": 0.75, "stable_charges": [1, 0], "further_charges_may_be_stable": true, "transition_levels": [{"charges": "+1/0", "rests_on": "a hydrogen-like model with r²SCAN's band mass", "above_valence_band_eV": 0.75, "below_conduction_band_eV": 0.0, "kind": "shallow donor"}]}}}, "formation_energy_from_the_elements_in_mid_gap": {"about": "The guest comes from its element at 0 K, and any atom that it replaces returns to its own, so no compound limits their chemical potentials. The Fermi level is in the middle of HSE06's gap, and each method has its own lowest charge there. The elements have r²SCAN's structures and magnetic orders in each method, but for weak moments and moves worth under 0.05 eV, and any change that r²SCAN found in a larger supercell is added in each. Unless it's noted otherwise, the r²SCAN and rev-vdW-DF2 values are VASP's, shifted by our DFT code's difference from it on single points in r²SCAN. The HSE06 value comes from the same code and supercells as its levels, with no dispersion forces. The rev-vdW-DF2 value comes from single points in VASP on r²SCAN's structures and spins, at each charge within 0.5 eV of the lowest in r²SCAN. HSE06's and rev-vdW-DF2's formation energies haven't been checked against measurements.", "r²SCAN+rVV10": {"program": "VASP, shifted towards our DFT code", "charge": 1, "energy_eV": -2.23}, "HSE06": {"program": "our DFT code", "charge": 1, "energy_eV": -2.28, "by_charge_with_fermi_level_at_valence_band_top_eV": {"+1": -2.7}}, "rev-vdW-DF2": {"program": "VASP, shifted towards our DFT code", "charge": 1, "energy_eV": -2.24}, "agreement": {"on_the_sign": "they agree", "spread_eV": 0.05, "spread_as_percent_of_the_mean_size": 2}}, "explaining_quantities": {"about": "These are for the first supercell, and the charges that came out stable, except those whose energy is only an estimate. Each functional relaxes from the last one's structure, and stops once it's predicted to gain under 8 meV more (16 in r²SCAN, after its first step), so distances may be a few hundredths of an Å off its own minimum, or still the last one's. One k-point can split bonds that should be equal, by as much as 6% for a soft centre in a narrow gap, and so a splitting of that size doesn't show a real distortion. A guest's move off its site may be false too. Orbitals are Kohn–Sham ones at the supercell's one k-point, which misses the band edges, and count from that functional's own valence-band top with no correction for the cell's charge, so they aren't transition levels. The nearest atoms needn't all be bonded.", "host_band_edges_on_r²SCAN+rVV10's_structure_with_the_mean_potentials_aligned": {"r²SCAN+rVV10": {"valence_band_top_eV": 0.0, "conduction_band_bottom_eV": 0.59}, "HSE06": {"valence_band_top_eV": -0.17, "conduction_band_bottom_eV": 0.64}}, "host_static_permittivity_in_r²SCAN_principal_values": [14.5, 81.7, 81.7], "r²SCAN+rVV10": {"moments_and_shares": "within VASP's atomic spheres", "nearest_atoms_of_the_replaced_atom_Å": {"Bi": [2.85, 2.85, 2.86]}, "by_charge": {"+1": {"nearest_atoms_Å": {"Bi": [2.5, 2.51, 2.55]}, "guest_off_its_site_Å": 0.89, "largest_move_of_a_host_atom_Å": 0.16, "the_cell's_moment_μB": 0, "highest_filled_orbital": {"eV": -0.31, "percent_on_the_guest": 0}, "lowest_empty_orbital": {"eV": 1.05, "percent_on_the_guest": 1}}}}, "HSE06": {"moments_and_shares": "Hirshfeld's and Voronoi's, in our DFT code", "nearest_atoms_of_the_replaced_atom_Å": {"Bi": [2.84, 2.84, 2.85]}, "by_charge": {"+1": {"nearest_atoms_Å": {"Bi": [2.51, 2.52, 2.56]}, "guest_off_its_site_Å": 0.89, "largest_move_of_a_host_atom_Å": 0.16, "the_cell's_moment_μB": 0, "highest_filled_orbital": {"eV": -0.31, "percent_on_the_guest": 0}, "lowest_empty_orbital": {"eV": 1.36, "percent_on_the_guest": 2}}}}, "DD-RSH-CAM": {"moments_and_shares": "Hirshfeld's and Voronoi's, in our DFT code", "nearest_atoms_of_the_replaced_atom_Å": {"Bi": [2.84, 2.84, 2.85]}, "by_charge": {"+1": {"nearest_atoms_Å": {"Bi": [2.49, 2.5, 2.55]}, "guest_off_its_site_Å": 0.91, "largest_move_of_a_host_atom_Å": 0.17, "the_cell's_moment_μB": 0, "highest_filled_orbital": {"eV": -0.34, "percent_on_the_guest": 0}, "lowest_empty_orbital": {"eV": 1.25, "percent_on_the_guest": 2}}}}}, "structure": {"host": {"relaxed_in": "r²SCAN+rVV10", "relaxed_by": "our DFT code", "cell": {"a": 4.145, "c": 29.28}, "sites": [["Bi", "6c", 0, 0, 0.3994], ["Se", "3a", 0, 0, 0], ["Se", "6c", 0, 0, 0.2143]], "starting_structure": "a measured one from the Crystallography Open Database"}, "defect_in_r²SCAN+rVV10": {"supercell_vectors_Å": [[-10.362, 3.589, 0.0], [-4.145, -4.786, -9.76], [-6.217, -5.982, 9.76]], "the_16_nearest_atoms_from_the_guest_by_charge_Å": {"+1": [["Bi", 2.06, -1.21, 0.74], ["Bi", -0.03, 2.4, 0.74], ["Bi", -2.12, -1.21, 0.73], ["Se", 2.06, 1.19, 2.61], ["Se", -0.04, -2.42, 2.6], ["Se", -2.12, 1.19, 2.6], ["Se", 2.03, 3.54, -0.89], ["Se", 4.09, -0.02, -0.89], ["Se", 2.03, -3.58, -0.91], ["Se", -2.08, 3.56, -0.9], ["Se", -4.15, -0.03, -0.91], ["Se", -2.09, -3.59, -0.9], ["Se", 2.02, 1.17, -3.68], ["Se", -2.03, 1.21, -3.67], ["Se", -0.01, -2.37, -3.67], ["Bi", -0.01, 0.0, 4.52]]}}}, "notes": {"on all the methods": ["Charges from +1 to −1 were calculated, in a supercell of 50 atoms whose images lie 11.0 Å apart. There, at one mean-value k-point, away from Γ, VASP relaxed 33 defect structures with PBEsol, and then, with r²SCAN+rVV10, the best at each charge that the defect held. A relaxation stops, often at its first step in the second functional, once it is predicted to gain under 4 meV more in the first or 8 meV in the second (16 after its first step), and that gain is counted. One that runs out of steps may have up to 50 meV left. The size correction (after Kumagai and Oba) uses a static permittivity of 15 to 82 by axis. Of the structures in PBEsol, 4 began from random distortions on the reported site, at a charge of +1. Where PBEsol left other forms near the best there, the lowest few were relaxed in r²SCAN+rVV10 too. Last, two in PBEsol began from the best structure of a nearby charge. That stage found no clearly lower state that is counted. Since the first supercell's size can decide between close structures, one more of them, at a charge of +1, was relaxed in r²SCAN+rVV10 in a larger one too. No clearly lower state came of that. Each of two sites of Se had its own search through the charges. The numbers here are for the site Se2, on which the defect costs least in r²SCAN+rVV10, to within 0.05 eV, at a charge of +1.", "At a charge of −1 the extra electrons spread widely from each of the search's usual starting structures that settled in PBEsol, whose conduction band lies too low. So four distorted starting structures were relaxed again at a k-point where that band lies 0.31 eV higher. None gave a settled structure with those electrons localised in the gap. A DX centre isn't ruled out.", "The levels on the other site are only for information, and are from r²SCAN+rVV10's energies in the first supercell, counted from HSE06's valence-band top. On Se1 it costs 0.12 eV more in mid-gap, and has (+1/0) shallow, under 0.01 eV from the conduction-band bottom by a hydrogen-like model.", "Only the nearest neighbours are listed, so longer bonds may be left out.", "An element's sites are numbered in the order in which the structure lists them.", "Every value leaves out spin–orbit coupling, which in r²SCAN+rVV10 narrows the host's gap by 0.55 eV (91%).", "The host was relaxed with its symmetry kept. On a coarser k-mesh that both codes took, VASP's gap with the supercell's PAW files differs from our DFT code's in HSE06 by +0.001 eV (+0.1%), and in DD-RSH-CAM by +0.022 eV (+3.0%).", "DD-RSH-CAM's share of exact exchange comes from the electronic permittivity in r²SCAN, and wasn't made self-consistent. Fitted to the screening in the random-phase approximation on r²SCAN's bands, its inverse range is 1.19 Å⁻¹.", "Spin–orbit coupling closes the host's gap in r²SCAN, or nearly does, and may invert its bands, so that gap's change may understate how far the edges move.", "The search can still miss a lower structure. In 91 settled defects of a random sample, twelve further random starting structures at each charge that they held lowered the least energy at some Fermi level by over 0.1 eV in 11, in r²SCAN's first supercell. The median of those falls was 0.4 eV (17% of the gap), and the largest 1.9 eV. Counting unstable charges too, 27 of 424 states fell by over 0.1 eV. This record's values include no such further random structures.", "To scale any error here, 0.1 eV is 12% of this crystal's gap in HSE06. The tests and other runs of ours that the methods' notes cite mostly used earlier builds of the programs."], "on r²SCAN+rVV10": ["Aligned by the mean electrostatic potential, HSE06's valence-band top lies 0.17 eV below r²SCAN+rVV10's, and its conduction-band bottom 0.05 eV above r²SCAN+rVV10's, whose gap is 0.59 eV with the supercell's settings. Unless it is said below, a deep level stays put while those edges move, so its depth changes by that edge's shift.", "With r²SCAN+rVV10, VASP also relaxed the states that are stable or nearly so in a larger supercell, of 95 atoms whose images lie 14.3 Å apart, and corrected them likewise. That changed their energies by +0.12 eV at +1. In that cell they and the perfect crystal were last relaxed with four k-points in place of one, which by itself changed their energies by up to 0.06 eV. The results include those changes, while the structures are the first cell's. Any other charge takes the change of the nearest one that was repeated. Counting from the valence-band top, the first cell alone gave (+1/0) shallow, under 0.01 eV from the conduction-band bottom by a hydrogen-like model. A still larger cell might move the formation energy by up to as much again, either way.", "The level (+1/0) is shallow: no deeper state of its electron was found by a search that began in PBEsol, and a hydrogen-like model with a calculated band mass of 0.17 free-electron masses binds it by under 0.01 eV. No negative state was found to be stable in the gap (though the crossing (+1/−1) lies only 0.37 eV inside the conduction band).", "At a charge of +1, it has 3 Bi at 2.50 to 2.55 Å, where Se had 3 Bi at 2.85 Å, and lies 0.9 Å off the site.", "At a charge of −1 it or the atoms near it can rearrange, but the best such structure that was found misses being stable by 0.75 eV where it comes nearest: it has 2 Bi at 2.33 Å, where Se had 3 Bi at 2.85 Å (of which 1 Bi is now 3.35 Å away), and lies 1.1 Å off the site.", "F₂ is taken as no richer than at 1000 K and 1 bar, and all else is at 0 K.", "The chemical potentials rest on energies at 0 K in r²SCAN+rVV10, by our DFT code, of the elements, the host and any competing phases, each relaxed within its symmetry and searched for lower magnetic states in small cells. Those phases were picked from lists of known and predicted crystals by earlier calculations and learned potentials' estimates, so one may have been missed. Unmeasured cells that seem to be only the host with a little of the guest weren't counted."], "on HSE06": ["Our DFT code then relaxed the perfect cell and three of the defect's structures in HSE06, on the same lattice but without dispersion forces. The perfect cell's atoms moved by up to 0.03 Å, which gained 0.04 eV, and the defect's structures were given the same moves beforehand. The valence-band top and the gap of 0.84 eV are HSE06's by our DFT code for the crystal's own cell, whose atoms were relaxed likewise, but on a k-mesh and with its symmetry kept. That widened the gap by 0.03 eV.", "At each structure's end our DFT code searched for a lower electronic state, with the net spin free. The atoms were held in that search, so it can miss a state that is lower only once they have moved. For the states that count it found none more than 0.03 eV lower.", "With r²SCAN+rVV10, VASP also relaxed the states that are stable or nearly so in a larger supercell, of 95 atoms whose images lie 14.3 Å apart, and corrected them likewise. That changed their energies by +0.12 eV at +1. In that cell they and the perfect crystal were last relaxed with four k-points in place of one, which by itself changed their energies by up to 0.06 eV. HSE06 wasn't run in that cell, and its energies at those charges are given the same changes. Any other charge takes the change of the nearest one that was repeated.", "As the Fermi level rises through the gap, the defect's charge goes from +1 to 0. (+1/0) is shallow: no deeper state of its electron was found, and a hydrogen-like model with a calculated band mass of 0.17 free-electron masses binds it by under 0.01 eV. No negative state was found to be stable in the gap (though the crossing (+1/−1) lies only 0.40 eV inside the conduction band).", "Counting from the valence-band top, the study from r²SCAN+rVV10's energies, in HSE06's gap of 0.81 eV on r²SCAN's structure, has (+1/0) shallow, under 0.01 eV from the conduction-band bottom by a hydrogen-like model.", "At a charge of +1, it has 3 Bi at 2.51 to 2.56 Å, where Se had 3 Bi at 2.84 Å, and lies 0.9 Å off the site.", "In HSE06 some of the charge is in a band at a charge of 0, so that state is left out.", "The defect's own relaxation in HSE06 gained 0.02 eV at +1 and 0.02 eV at −1.", "These further numbers aren't settled. A state at a charge of 0 isn't counted, since some of the charge is in a band. If it is counted, then by HSE06's own states, at +1, 0 and −1, (+1/0) lies 0.39 eV inside the conduction band. The energy of so spread an electron depends on the cell. At its one k-point, the perfect crystal's lowest empty level lies 0.55 eV above the conduction-band bottom, and the electron gains up to 0.09 eV by exchange with itself.", "A shallow level's depth isn't the hybrid's own, since the model takes the mass and permittivity that the study in r²SCAN used."], "on DD-RSH-CAM": ["Our DFT code then relaxed the perfect cell and three of the defect's structures in DD-RSH-CAM, on the same lattice but without dispersion forces. The perfect cell's atoms moved by up to 0.02 Å, which gained 0.01 eV, and the defect's structures were given the same moves beforehand. The valence-band top and the gap of 0.75 eV are DD-RSH-CAM's by our DFT code for the crystal's own cell, whose atoms were relaxed likewise, but on a k-mesh and with its symmetry kept. That widened the gap by 0.02 eV. DD-RSH-CAM's share of exact exchange falls from 100% at short range to 6% at long range, which is the inverse of the crystal's electronic permittivity, and is half way between at 0.4 Å.", "At each structure's end our DFT code searched for a lower electronic state, with the net spin free. The atoms were held in that search, so it can miss a state that is lower only once they have moved. For the states that count it found none more than 0.03 eV lower.", "With r²SCAN+rVV10, VASP also relaxed the states that are stable or nearly so in a larger supercell, of 95 atoms whose images lie 14.3 Å apart, and corrected them likewise. That changed their energies by +0.12 eV at +1. In that cell they and the perfect crystal were last relaxed with four k-points in place of one, which by itself changed their energies by up to 0.06 eV. DD-RSH-CAM wasn't run in that cell, and its energies at those charges are given the same changes. Any other charge takes the change of the nearest one that was repeated.", "As the Fermi level rises through the gap, the defect's charge goes from +1 to 0. (+1/0) is shallow: no deeper state of its electron was found, and a hydrogen-like model with a calculated band mass of 0.17 free-electron masses binds it by under 0.01 eV. No negative state was found to be stable in the gap (though the crossing (+1/−1) lies only 0.35 eV inside the conduction band).", "Counting from the valence-band top, the study from r²SCAN+rVV10's energies, in HSE06's gap of 0.8 eV, has (+1/0) shallow, under 0.01 eV from the conduction-band bottom by a hydrogen-like model.", "At a charge of +1, it has 3 Bi at 2.49 to 2.55 Å, where Se had 3 Bi at 2.85 Å, and lies 0.9 Å off the site.", "At a charge of −1 it can rearrange, but the best such structure that was found misses being stable by 0.71 eV where it comes nearest: it has 2 Bi at 2.31 Å, where Se had 3 Bi at 2.85 Å (of which 1 Bi is now 3.39 Å away), and lies 1.1 Å off the site.", "In DD-RSH-CAM some of the charge is in a band at a charge of 0, so that state is left out.", "The defect's own relaxation in DD-RSH-CAM gained 0.01 eV at +1 and 0.02 eV at −1.", "These further numbers aren't settled. A state at a charge of 0 isn't counted, since some of the charge is in a band. If it is counted, then by DD-RSH-CAM's own states, at +1, 0 and −1, (+1/0) lies 0.35 eV inside the conduction band. The energy of so spread an electron depends on the cell. At its one k-point, the perfect crystal's lowest empty level lies 0.55 eV above the conduction-band bottom, and the electron gains up to 0.11 eV by exchange with itself.", "A shallow level's depth isn't the hybrid's own, since the model takes the mass and permittivity that the study in r²SCAN used."]}, "run_times": ["HSE06 single point, with a search for lower states, in our DFT code (50 atoms): 584 s on 8 vCPUs (AMD EPYC).", "HSE06 relaxation, with a search for lower states, in our DFT code, 4 runs (50 atoms): 490 to 2,582 s each on 8 vCPUs (AMD EPYC, Intel Xeon).", "HSE06 band edges of the host in our DFT code, 2 runs (5 atoms): 24 s each on 16 vCPUs (AMD EPYC).", "HSE06 relaxation of the host's own cell in our DFT code (5 atoms): 45 s on 8 vCPUs (Intel Xeon).", "DD-RSH-CAM single point, with a search for lower states, in our DFT code (50 atoms): 784 s on 8 vCPUs (AMD EPYC).", "DD-RSH-CAM relaxation, with a search for lower states, in our DFT code, 4 runs (50 atoms): 674 to 4,631 s each on 8 vCPUs (AMD EPYC, Intel Xeon).", "DD-RSH-CAM band edges of the host in our DFT code, 2 runs (5 atoms): 38 to 48 s each on 16 vCPUs (AMD EPYC, Intel Xeon).", "DD-RSH-CAM relaxation of the host's own cell in our DFT code (5 atoms): 32 s on 8 vCPUs (AMD EPYC).", "HSE06 single point of a reference in our DFT code, 2 runs (2 to 3 atoms): 5 to 26 s each on 8 vCPUs (AMD EPYC).", "r²SCAN+rVV10 single point, with a search for lower states, in our DFT code, 2 runs (50 atoms): 113 to 120 s each on 8 vCPUs (Intel Xeon).", "r²SCAN+rVV10 single point of a reference in our DFT code, 2 runs (2 to 3 atoms): 4 to 11 s each on 8 vCPUs (AMD EPYC, Intel Xeon)."]}